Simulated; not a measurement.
{"material": "amorphous Ga₂O₃", "defect": "Sn in place of Ga", "method": "These results are calculated by density functional theory, in the hybrid HSE06 unless a key names another functional. The film is modelled by 6 periodic cells, with no surface, which were chosen from 8 for a low energy and a wide gap. First the learned potential PET-MAD-S 1.6 quenched them from the melt at about 50 K/ps, with springs to keep hot anions from pairing. r²SCAN then aged each by keeping whichever of over 100 local disturbances lowered it, and r²SCAN+rVV10 relaxed it to zero stress. Plain r²SCAN then relaxed its atoms once more. Each site is a random Ga atom of a cell. The film only relaxes about the defect, and isn't melted or annealed with it, so an impurity that was there during growth may be bonded otherwise. Our plane-wave PAW DFT code relaxed each charge at fixed volume and spin, first in r²SCAN (500 eV) from distorted starts and from the neighbouring charges' structures, and then in HSE06 (450 eV) from the best of those, at the k-point (¼, ¼, ¼), with Γ too for the band edges. Spin–orbit coupling and zero-point motion are left out. Charged cells have Kumagai and Oba's correction, and vertical levels that of Gake et al., both in our own code, with the film's dielectric constants from perturbation theory in r²SCAN, at Γ in one to three of its cells.", "known_error": "In our tests, mostly on vacancies, H and main-group guests in oxides and nitrides, a site's thermodynamic level in HSE06 moved by 0.05 eV in VASP at the same structures (root mean square), by 0.2 in a cell four times as large, and by 0.2 with 60% more starts, which moved a mean of six sites by 0.1. Most hardly moved, and a few by 1 eV or more. Those starts moved HSE06's vertical levels by 0.4 eV, and formation energies in both HSE06 and r²SCAN by 0.2, apart from two sites in Si₃N₄. Where we compared them, HSE06's gaps of such cells lay from about 1.5 eV under measured ones (SiO₂ and AlN) to about 1 over (Nb₂O₅), so whether a level near an edge is in a real film's gap isn't settled.", "check_against_measurements": "In HSE06, eleven vertical levels in amorphous oxides were 0.9 eV from measured absorption, photoemission and detrapping energies (root mean square), which misses our bar of 0.6, though an absorption also has the attraction that these leave out. The error in a change was 1.2 eV, against 2.1 for predicting none. HSE06's thermodynamic levels in two silicate glasses failed against redox potentials in melts: under 80% of pairs were in order, and changes were worse than predicting none. A melt compensates each charge and these cells don't, and the errors follow the defect's charge, by about 1 eV for each unit.", "definitions": "A level is the Fermi level at which two relaxed charges are equal in energy, whatever barrier lies between them. A vertical level keeps the atoms of its first charge, and has no attraction between electron and hole. Each method's edges are its own highest filled and lowest empty levels of the same cell with nothing added. They can be tail states, and they and the film's own traps can lie on the miscoordinated atoms that a fast quench leaves. U is the level at which a charge gains an electron less that at which it loses one. It is given only at sites where every carrier is on or beside the defect, and the spin on the Sn changes in both steps with no bond between anions made or broken, so its mean needn't be the difference of the mean levels. A carrier counts as spread if under about half of it lies in a sphere of 15 atoms' volume. So small a cell can't hold a shallow, hydrogen-like state. A state with no unpaired electron is spin-restricted. Each method has its own state of each charge, which is the lowest that it found, except that one with a spread carrier has to be 0.7 eV lower to count, and one with a carrier trapped elsewhere 0.5 eV. Charges that weren't tried can be lower, as the film itself can trap further carriers. A bond is any contact within 0.45 Å of the covalent radii's sum that no third atom bridges at over 80°. Formation energies have the Fermi level at the method's own valence edge, and exchange atoms with grey Sn and α-Ga. They leave out what the glass itself gained, where undoing the defect shows a gain. If the Sn held all the change, its formal valence would be the charge plus 3. An atom's spin or share is that in its Voronoi cell.", "charges_tried": ["+1", "0", "−1"], "site": "3 of 6", "place_angstrom": [6.98, 2.64, 0.25], "bonds_of_the_Ga_that_was_there_in_r2scan": "O at 1.90, O at 1.91, O at 1.94, O at 1.94, O at 1.96 Å", "the_host_cells_atoms_by_number_of_bonds_in_r2scan": {"Ga": {"4": 22, "5": 18, "6": 2}, "O": {"2": 3, "3": 56, "4": 4}}, "structure_before_relaxing_made_from_the_r2scan_host": {"lattice_angstrom": [[10.806, -0.07, -0.035], [-0.07, 10.583, -0.112], [-0.035, -0.112, 10.745]], "positions_angstrom": {"Ga1": [9.25, 9.66, 7.67], "Ga2": [9.23, 6.94, 7.1], "Ga3": [9.33, 4.71, 9.43], "Ga4": [7.07, 9.95, 10.01], "Ga5": [5.19, 6.93, 9.35], "Ga6": [2.98, 9.05, 2.95], "Ga7": [3.52, 6.32, 3.69], "Ga8": [4.7, 2.98, 5.58], "Ga9": [5.3, 7.41, 1.64], "Ga10": [4.58, 8.32, 5.96], "Ga11": [6.96, 1.22, 7.16], "Ga12": [1.47, 4.55, 2.58], "Ga13": [0.19, 9.32, 2.29], "Ga14": [6.44, 6.15, 4.71], "Ga15": [2.56, 6.43, 0.53], "Ga16": [10.35, 1.29, 6.19], "Ga17": [8.07, 5.56, 0.99], "Ga18": [10.37, 1.89, 3.12], "Ga19": [6.03, 4.12, 8.46], "Ga20": [1.74, 10.31, -0.12], "Ga21": [2.32, 7.9, 8.3], "Ga22": [1.24, 3.4, 8.19], "Ga23": [3.61, 5.46, 6.91], "Ga24": [7.68, 8.98, 5.11], "Ga25": [8.5, 3.92, 6.48], "Ga26": [1.06, 5.81, 5.72], "Ga27": [9.66, 6.29, 3.71], "Ga28": [7.96, 0.65, 2.39], "Ga29": [4.7, 3.48, 2.39], "Ga30": [4.65, 10.1, 8.8], "Ga31": [5.39, 0.29, 4.36], "Ga32": [8.11, 8.37, 2.28], "Ga33": [7.47, 3.68, 3.42], "Ga34": [2.36, 1.11, 4.75], "Ga35": [1.15, 9.05, 5.66], "Ga36": [2.24, 0.47, 7.78], "Ga37": [9.81, 0.41, 0.25], "Ga38": [1.0, 3.13, 0.18], "Ga39": [4.85, 0.37, 1.41], "Ga40": [10.54, 7.56, 10.1], "Ga41": [3.93, 2.06, 10.05], "O42": [7.3, 3.02, 7.6], "O43": [4.03, 2.16, 1.29], "O44": [7.8, 7.31, 4.15], "O45": [8.97, 5.25, 7.72], "O46": [2.43, 10.4, 5.97], "O47": [5.88, 9.41, 5.22], "O48": [7.6, 4.71, 5.08], "O49": [1.52, 7.55, 6.65], "O50": [6.42, -0.01, 8.35], "O51": [4.71, 4.01, 7.12], "O52": [0.65, 1.14, 10.65], "O53": [0.64, 2.98, 2.08], "O54": [6.47, 5.82, 8.82], "O55": [2.88, 5.59, 5.24], "O56": [3.67, 0.01, 10.57], "O57": [6.49, 3.72, 1.75], "O58": [2.41, 3.07, 9.69], "O59": [0.94, 1.73, 7.51], "O60": [1.57, 7.26, 9.98], "O61": [0.52, 1.32, 4.57], "O62": [8.13, 8.39, 6.76], "O63": [10.63, 9.95, 6.46], "O64": [3.3, 4.61, 2.74], "O65": [6.13, 0.89, 2.8], "O66": [9.85, 7.72, 2.46], "O67": [3.65, 0.28, 3.68], "O68": [5.66, 8.67, 9.78], "O69": [8.1, 9.8, 3.56], "O70": [9.49, 6.14, 10.61], "O71": [8.54, 1.73, 0.84], "O72": [4.73, 9.13, 1.98], "O73": [5.32, 6.62, 6.1], "O74": [4.41, 6.54, 0.26], "O75": [7.93, 4.1, 10.45], "O76": [6.15, 0.88, 0.12], "O77": [3.61, 6.48, 8.43], "O78": [10.01, 7.96, 8.4], "O79": [10.68, 3.52, 9.43], "O80": [7.88, 9.71, 0.99], "O81": [1.64, 4.89, 7.27], "O82": [8.57, 0.55, 6.6], "O83": [5.33, 6.34, 3.2], "O84": [2.98, 2.71, 5.21], "O85": [10.66, 9.24, 0.26], "O86": [1.43, 5.0, 0.78], "O87": [1.9, 9.82, 1.63], "O88": [10.09, 0.29, 2.22], "O89": [3.86, 1.15, 8.33], "O90": [1.13, 9.03, 3.87], "O91": [0.55, 5.44, 3.86], "O92": [7.11, 7.12, 1.27], "O93": [5.56, 3.56, 4.05], "O94": [5.72, 1.45, 5.79], "O95": [3.53, 8.1, 4.49], "O96": [8.68, 5.05, 2.66], "O97": [2.68, 7.2, 2.23], "O98": [8.57, 2.17, 3.53], "O99": [9.99, 3.09, 6.06], "O100": [3.92, 8.87, 7.59], "O101": [8.78, 10.36, 9.31], "O102": [1.69, 9.66, 8.81], "O103": [5.48, 3.07, 9.85], "O104": [10.1, 6.5, 5.55], "Sn105": [6.98, 2.64, 0.25]}}, "gap_in_hse06_ev": 3.79, "gap_in_r2scan_ev": 2.62, "levels": [{"charges": "+1/0", "above_valence_edge_in_hse06_ev": 4.07, "below_conduction_edge_in_hse06_ev": -0.28, "above_valence_edge_in_r2scan_ev": 3.09, "notes_on_hse06": ["Here it lies above the conduction edge, so charge 0 is at best metastable."]}, {"charges": "0/−1", "above_valence_edge_in_hse06_ev": 3.58, "below_conduction_edge_in_hse06_ev": 0.21, "above_valence_edge_in_r2scan_ev": 2.8, "notes_on_hse06": ["Here neither charge is the lowest anywhere in the gap."]}, {"charges": "+1/−1", "above_valence_edge_in_hse06_ev": 3.83, "below_conduction_edge_in_hse06_ev": -0.03, "above_valence_edge_in_r2scan_ev": 2.94, "notes_on_hse06": ["Here it lies above the conduction edge, so charge −1 is at best metastable."]}], "vertical_levels": [{"from_charge": "0", "to_charge": "+1", "above_valence_edge_in_hse06_ev": 2.61, "below_conduction_edge_in_hse06_ev": 1.18}, {"from_charge": "−1", "to_charge": "0", "above_valence_edge_in_hse06_ev": 1.9, "below_conduction_edge_in_hse06_ev": 1.89}], "u_by_charge_in_hse06_ev": {"0": -0.5}, "states_in_hse06": [{"charge": "+1", "unpaired_electrons": 0, "lowest_of_the_charges_tried_at_fermi_levels": "throughout the gap", "formation_energy_in_r2scan_ev": -0.7, "correction_included_in_hse06_ev": 0.28, "bonds_of_the_added_Sn": "O at 2.02, O at 2.02, O at 2.06, O at 2.08, O at 2.10, O at 2.12 Å", "unpaired_electrons_tried_in_either_method": [0], "starts": {"HSE06": 2, "r²SCAN": 7}, "largest_force_ev_per_angstrom": 0.043, "relaxed_positions_of_atoms_that_moved_over_0.15_angstrom": {"Ga10": [4.64, 8.11, 5.86], "Ga11": [7.04, 1.32, 7.07], "Ga14": [6.41, 5.8, 4.59], "Ga18": [10.55, 1.76, 3.07], "Ga20": [1.7, 10.47, -0.05], "Ga22": [0.84, 3.35, 8.0], "Ga23": [3.33, 5.22, 7.14], "Ga24": [7.51, 8.66, 5.01], "Ga25": [8.65, 3.94, 6.52], "Ga28": [8.04, 0.56, 2.53], "Ga29": [4.91, 4.02, 2.65], "Ga30": [4.84, 9.99, 8.39], "Ga33": [8.13, 3.74, 3.36], "Ga39": [4.79, 0.51, 1.54], "Ga41": [3.83, 2.11, 9.89], "O43": [4.85, 2.62, 1.47], "O44": [7.76, 7.08, 4.0], "O48": [7.99, 4.63, 4.97], "O50": [6.57, 0.03, 8.23], "O52": [0.49, 1.16, 10.67], "O55": [2.95, 5.72, 5.42], "O56": [3.35, 0.73, 11.07], "O57": [6.83, 4.1, 2.05], "O58": [2.3, 3.06, 9.55], "O59": [0.97, 1.6, 7.58], "O64": [3.19, 4.56, 2.94], "O68": [5.59, 8.73, 9.63], "O69": [8.07, 9.63, 3.57], "O71": [8.41, 1.72, 0.99], "O73": [5.7, 6.66, 6.0], "O76": [6.02, 0.77, 0.08], "O81": [1.48, 4.89, 7.29], "O82": [8.69, 0.7, 6.64], "O83": [5.21, 6.18, 3.05], "O89": [3.93, 0.96, 8.38], "O93": [5.57, 4.04, 4.38], "O96": [9.14, 5.05, 2.49], "O98": [8.8, 2.09, 3.64], "O99": [10.22, 3.11, 6.46], "O100": [3.94, 8.74, 7.43], "O102": [1.93, 9.65, 8.96], "Sn105": [6.7, 2.66, 0.49]}}, {"charge": "0", "unpaired_electrons": 1, "carriers": "on or beside the defect", "formation_energy_in_r2scan_ev": 2.39, "bonds_of_the_added_Sn": "O at 2.04, O at 2.06, O at 2.07, O at 2.09, O at 2.12 Å", "atoms_with_most_spin": [{"atom": "Sn105", "spin": 0.4}], "other_minima": [{"uncorrected_energy_over_this_in_hse06_ev": 0.12, "unpaired_electrons": 1, "carriers": "some spread over the cell"}], "unpaired_electrons_tried_in_either_method": [1], "starts": {"HSE06": 2, "r²SCAN": 15}, "largest_force_ev_per_angstrom": 0.04, "relaxed_positions_of_atoms_that_moved_over_0.15_angstrom": {"Ga17": [8.21, 5.75, 1.01], "O71": [8.66, 1.73, 0.97], "O75": [7.96, 4.34, 10.5], "O103": [5.29, 3.2, 9.82], "Sn105": [7.1, 2.61, -0.01]}}, {"charge": "−1", "unpaired_electrons": 0, "carriers": "on or beside the defect", "formation_energy_in_r2scan_ev": 5.19, "correction_included_in_hse06_ev": 0.02, "bonds_of_the_added_Sn": "O at 2.08, O at 2.13, O at 2.17, O at 2.21, Ga at 3.03 Å", "other_minima": [{"uncorrected_energy_over_this_in_hse06_ev": 0.27, "unpaired_electrons": 0}, {"uncorrected_energy_over_this_in_hse06_ev": 1.12, "unpaired_electrons": 2, "carriers": "some away from the defect"}], "unpaired_electrons_tried_in_either_method": [0, 2], "starts": {"HSE06": 3, "r²SCAN": 19}, "largest_force_ev_per_angstrom": 0.043, "relaxed_positions_of_atoms_that_moved_over_0.15_angstrom": {"Ga3": [9.29, 4.93, 9.55], "Ga4": [7.07, 9.71, 10.0], "Ga17": [7.65, 5.33, 1.18], "Ga19": [5.86, 4.14, 8.41], "Ga22": [0.52, 3.41, 7.82], "Ga23": [3.23, 5.21, 7.07], "Ga26": [1.05, 5.93, 5.63], "O42": [7.03, 3.13, 7.32], "O50": [6.43, -0.18, 8.26], "O51": [4.52, 3.97, 7.13], "O57": [6.49, 4.0, 1.88], "O61": [0.49, 1.47, 4.57], "O63": [10.49, 9.91, 6.29], "O70": [9.53, 6.34, 10.61], "O71": [8.62, 1.65, 0.93], "O73": [5.54, 6.67, 6.09], "O76": [6.18, 0.68, 0.04], "O81": [1.37, 4.88, 7.2], "O99": [9.97, 3.11, 6.41], "O101": [8.77, 10.17, 9.34], "Sn105": [7.47, 2.27, -0.68]}}]}